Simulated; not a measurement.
{"material": "amorphous Si₀.₈Sn₀.₂O₁.₂₂N₀.₅₂ on GaN", "family": "amorphous insulators on GaN and silicon carbide", "design": {"channel": "GaN", "host": "Si", "guest": "Sn", "share": 0.2, "nitrogen": 0.3}, "what": "one periodic stack of amorphous Si₀.₈Sn₀.₂O₁.₂₂N₀.₅₂ and GaN(0001), with two interfaces", "formula": "Ga120Sn9H18N146O60Si36", "method": "Quenched from the melt with the learned potential PET-MAD, and partly relaxed in r²SCAN with the channel's inner planes held. The barriers use this stack's line-up, HSE06 edges for the channel, and dielectric-dependent PBE0 edges for the vibrating glass. The channel is two mirrored halves, whose backs are capped with hydrogen and face each other across a gap.", "check_against_measurements": {"summary": "Barriers for holes were compared with 18 photoemission values from three groups, mostly of simple oxides on GaN. A change of insulator within one group's values was 0.63 eV off, against 1.03 eV for predicting no change, but among the metal oxides alone it was hardly better than predicting no change. Barriers for electrons failed the same check (1.6 eV off, no better than no change), and oxynitrides, the interface's own dipole and the other properties are unchecked.", "properties": {"barrier for holes": {"bar": "missed, with an error in a change of 0.63 eV, where 0.5 was allowed and predicting no change gives 1.03", "least_change_taken_as_resolved": "0.65 eV"}}, "failed": {"barrier for electrons": "an error in a change of 1.63 eV, against a bar of 0.50 and 1.60 for predicting no change"}}, "known_limit": "Against 12 measured cases on GaN and SiC, ten of this method's conduction edges were within about 0.8 eV, as often high as low. MgO's was about 3 eV too low, and that of an oxide of Al and Ti 1.5 eV too high. So a change in the barrier for electrons between insulators was no better than predicting none.", "caveats": ["By our own rule, a cell is partly crystallised if its cations' strongest Bragg peak is over half a perfect crystal's. Glassy ones have 0.15 to 0.4 of it, and some lie between.", "The hybrid's gaps of these glasses can miss those of real films by about 2 eV either way. Silica's is 9.9 eV against a measured 8.9 (Afanas'ev and Stesmans, 2000), and MgO's barriers on GaN are 2.3 eV for holes and 0.1 for electrons, against a measured 1.2 and 2.8 (Supardan and colleagues, 2019)."], "against_photoemission": "This very pair wasn't compared. In the check's SiO₂ on GaN, the barrier for holes is within 0.1 eV of the median of 2 series of measurements (whose values span 1.2 eV). Nitrogen moves the valence edge, and this design may miss by another amount.", "quench_ps": 13.8, "partly_crystallised": false, "strongest_bragg_peak_of_the_cations": 0.185, "barriers_ev": {"electrons": null, "holes": null}, "r2scan_gap_at_one_k_point_ev": 0.082, "largest_force_left_ev_angstrom": 0.603, "structure_from_learned_potential": {"lattice_angstrom": [[9.567, 5.524, 0.0], [-9.567, 5.524, 0.0], [0.0, 0.0, 47.887]], "sites_fractional": [["Ga", 0.0044, 0.5015, 0.5873], ["Ga", 0.1629, 0.8337, 0.585], ["Ga", 0.9931, 0.9968, 0.5819], ["Ga", 0.1739, 0.3282, 0.5823], ["Ga", 0.3323, 0.6772, 0.5841], ["Ga", 0.324, 0.1736, 0.5828], ["Ga", 0.4985, 0.5087, 0.5843], ["Ga", 0.665, 0.8431, 0.5856], ["Ga", 0.4991, 0.0164, 0.5894], ["Ga", 0.667, 0.3402, 0.5857], ["Ga", 0.8315, 0.6689, 0.5848], ["Ga", 0.8407, 0.1722, 0.5852], ["N", 0.1626, 0.6687, 0.5712], ["N", 0.3308, 0.0063, 0.574], ["N", 0.1548, 0.1574, 0.568], ["N", 0.3319, 0.5054, 0.5722], ["N", 0.5014, 0.8485, 0.5733], ["N", 0.4997, 0.3384, 0.573], ["N", 0.6653, 0.6745, 0.5725], ["N", 0.8309, 0.0041, 0.5714], ["N", 0.672, 0.1744, 0.5747], ["N", 0.8354, 0.5017, 0.5736], ["N", 0.9965, 0.8325, 0.5718], ["N", 0.0067, 0.3362, 0.5732], ["Ga", 0.1657, 0.6665, 0.5311], ["Ga", 0.3334, 0.9999, 0.5319], ["Ga", 0.1651, 0.1653, 0.5288], ["Ga", 0.3334, 0.5014, 0.5309], ["Ga", 0.5007, 0.8361, 0.532], ["Ga", 0.5007, 0.3342, 0.5312], ["Ga", 0.6668, 0.6683, 0.5313], ["Ga", 0.8327, 0.0004, 0.5307], ["Ga", 0.6669, 0.1668, 0.5321], ["Ga", 0.8344, 0.5003, 0.5318], ["Ga", 0.9999, 0.8328, 0.5309], ["Ga", 0.0006, 0.3341, 0.5315], ["N", 0.0, 0.5, 0.5183], ["N", 0.1667, 0.8333, 0.5183], ["N", 0.0, 0.0, 0.5183], ["N", 0.1667, 0.3333, 0.5183], ["N", 0.3333, 0.6667, 0.5183], ["N", 0.3333, 0.1667, 0.5183], ["N", 0.5, 0.5, 0.5183], ["N", 0.6667, 0.8333, 0.5183], ["N", 0.5, 0.0, 0.5183], ["N", 0.6667, 0.3333, 0.5183], ["N", 0.8333, 0.6667, 0.5183], ["N", 0.8333, 0.1667, 0.5183], ["Ga", 0.0, 0.5, 0.4774], ["Ga", 0.1667, 0.8333, 0.4774], ["Ga", 0.0, 0.0, 0.4774], ["Ga", 0.1667, 0.3333, 0.4774], ["Ga", 0.3333, 0.6667, 0.4774], ["Ga", 0.3333, 0.1667, 0.4774], ["Ga", 0.5, 0.5, 0.4774], ["Ga", 0.6667, 0.8333, 0.4774], ["Ga", 0.5, 0.0, 0.4774], ["Ga", 0.6667, 0.3333, 0.4774], ["Ga", 0.8333, 0.6667, 0.4774], ["Ga", 0.8333, 0.1667, 0.4774], ["N", 0.1667, 0.6667, 0.4641], ["N", 0.3333, 1.0, 0.4641], ["N", 0.1667, 0.1667, 0.4641], ["N", 0.3333, 0.5, 0.4641], ["N", 0.5, 0.8333, 0.4641], ["N", 0.5, 0.3333, 0.4641], ["N", 0.6667, 0.6667, 0.4641], ["N", 0.8333, 1.0, 0.4641], ["N", 0.6667, 0.1667, 0.4641], ["N", 0.8333, 0.5, 0.4641], ["N", 0.0, 0.8333, 0.4641], ["N", 1.0, 0.3333, 0.4641], ["Ga", 0.1667, 0.6667, 0.4232], ["Ga", 0.3333, 1.0, 0.4232], ["Ga", 0.1667, 0.1667, 0.4232], ["Ga", 0.3333, 0.5, 0.4232], ["Ga", 0.5, 0.8333, 0.4232], ["Ga", 0.5, 0.3333, 0.4232], ["Ga", 0.6667, 0.6667, 0.4232], ["Ga", 0.8333, 1.0, 0.4232], ["Ga", 0.6667, 0.1667, 0.4232], ["Ga", 0.8333, 0.5, 0.4232], ["Ga", 0.0, 0.8333, 0.4232], ["Ga", 1.0, 0.3333, 0.4232], ["N", 0.0, 0.5, 0.4098], ["N", 0.1667, 0.8333, 0.4098], ["N", 0.0, 0.0, 0.4098], ["N", 0.1667, 0.3333, 0.4098], ["N", 0.3333, 0.6667, 0.4098], ["N", 0.3333, 0.1667, 0.4098], ["N", 0.5, 0.5, 0.4098], ["N", 0.6667, 0.8333, 0.4098], ["N", 0.5, 0.0, 0.4098], ["N", 0.6667, 0.3333, 0.4098], ["N", 0.8333, 0.6667, 0.4098], ["N", 0.8333, 0.1667, 0.4098], ["Ga", 0.0, 0.5, 0.369], ["Ga", 0.1667, 0.8333, 0.369], ["Ga", 0.0, 0.0, 0.369], ["Ga", 0.1667, 0.3333, 0.369], ["Ga", 0.3333, 0.6667, 0.369], ["Ga", 0.3333, 0.1667, 0.369], ["Ga", 0.5, 0.5, 0.369], ["Ga", 0.6667, 0.8333, 0.369], ["Ga", 0.5, 0.0, 0.369], ["Ga", 0.6667, 0.3333, 0.369], ["Ga", 0.8333, 0.6667, 0.369], ["Ga", 0.8333, 0.1667, 0.369], ["N", 0.1667, 0.6667, 0.3556], ["N", 0.3333, 1.0, 0.3556], ["N", 0.1667, 0.1667, 0.3556], ["N", 0.3333, 0.5, 0.3556], ["N", 0.5, 0.8333, 0.3556], ["N", 0.5, 0.3333, 0.3556], ["N", 0.6667, 0.6667, 0.3556], ["N", 0.8333, 1.0, 0.3556], ["N", 0.6667, 0.1667, 0.3556], ["N", 0.8333, 0.5, 0.3556], ["N", 0.0, 0.8333, 0.3556], ["N", 1.0, 0.3333, 0.3556], ["H", 0.3333, 1.0, 0.3343], ["H", 0.1667, 0.1667, 0.3343], ["H", 0.3333, 0.5, 0.3343], ["H", 0.5, 0.8333, 0.3343], ["H", 0.6667, 0.6667, 0.3343], ["H", 0.6667, 0.1667, 0.3343], ["H", 0.8333, 0.5, 0.3343], ["H", 0.0, 0.8333, 0.3343], ["H", 1.0, 0.3333, 0.3343], ["Ga", 0.0018, 0.4986, 0.0072], ["Ga", 0.1682, 0.8356, 0.0013], ["Ga", 0.006, 0.9986, 0.9999], ["Ga", 0.1683, 0.333, 0.9993], ["Ga", 0.3492, 0.686, 0.0003], ["Ga", 0.3366, 0.1729, 0.0024], ["Ga", 0.5103, 0.5033, 0.9979], ["Ga", 0.6694, 0.8304, 0.0003], ["Ga", 0.4952, 0.9891, 0.002], ["Ga", 0.6689, 0.3363, 0.9984], ["Ga", 0.842, 0.6681, 0.0014], ["Ga", 0.8347, 0.1658, 0.9992], ["N", 0.1718, 0.6679, 0.0124], ["N", 0.3344, 0.0023, 0.0134], ["N", 0.1672, 0.1686, 0.0141], ["N", 0.3412, 0.5078, 0.0091], ["N", 0.5114, 0.8366, 0.0167], ["N", 0.5075, 0.3408, 0.0139], ["N", 0.6728, 0.6653, 0.013], ["N", 0.8365, 0.9989, 0.012], ["N", 0.6635, 0.1641, 0.0108], ["N", 0.8355, 0.4979, 0.0144], ["N", 0.0056, 0.8339, 0.0154], ["N", 0.0014, 0.3322, 0.0143], ["Ga", 0.1686, 0.6683, 0.0551], ["Ga", 0.3335, 0.0008, 0.0547], ["Ga", 0.166, 0.1662, 0.0545], ["Ga", 0.335, 0.5008, 0.0532], ["Ga", 0.502, 0.8339, 0.056], ["Ga", 0.5018, 0.3353, 0.0544], ["Ga", 0.667, 0.6663, 0.0541], ["Ga", 0.8337, 0.9993, 0.0536], ["Ga", 0.6665, 0.1668, 0.0535], ["Ga", 0.8318, 0.4996, 0.0552], ["Ga", 0.0006, 0.8339, 0.0552], ["Ga", 0.0, 0.3313, 0.0552], ["N", 0.0, 0.5, 0.0676], ["N", 0.1667, 0.8333, 0.0676], ["N", 0.0, 0.0, 0.0676], ["N", 0.1667, 0.3333, 0.0676], ["N", 0.3333, 0.6667, 0.0676], ["N", 0.3333, 0.1667, 0.0676], ["N", 0.5, 0.5, 0.0676], ["N", 0.6667, 0.8333, 0.0676], ["N", 0.5, 0.0, 0.0676], ["N", 0.6667, 0.3333, 0.0676], ["N", 0.8333, 0.6667, 0.0676], ["N", 0.8333, 0.1667, 0.0676], ["Ga", 0.0, 0.5, 0.1085], ["Ga", 0.1667, 0.8333, 0.1085], ["Ga", 0.0, 0.0, 0.1085], ["Ga", 0.1667, 0.3333, 0.1085], ["Ga", 0.3333, 0.6667, 0.1085], ["Ga", 0.3333, 0.1667, 0.1085], ["Ga", 0.5, 0.5, 0.1085], ["Ga", 0.6667, 0.8333, 0.1085], ["Ga", 0.5, 0.0, 0.1085], ["Ga", 0.6667, 0.3333, 0.1085], ["Ga", 0.8333, 0.6667, 0.1085], ["Ga", 0.8333, 0.1667, 0.1085], ["N", 0.1667, 0.6667, 0.1218], ["N", 0.3333, 1.0, 0.1218], ["N", 0.1667, 0.1667, 0.1218], ["N", 0.3333, 0.5, 0.1218], ["N", 0.5, 0.8333, 0.1218], ["N", 0.5, 0.3333, 0.1218], ["N", 0.6667, 0.6667, 0.1218], ["N", 0.8333, 1.0, 0.1218], ["N", 0.6667, 0.1667, 0.1218], ["N", 0.8333, 0.5, 0.1218], ["N", 0.0, 0.8333, 0.1218], ["N", 1.0, 0.3333, 0.1218], ["Ga", 0.1667, 0.6667, 0.1627], ["Ga", 0.3333, 1.0, 0.1627], ["Ga", 0.1667, 0.1667, 0.1627], ["Ga", 0.3333, 0.5, 0.1627], ["Ga", 0.5, 0.8333, 0.1627], ["Ga", 0.5, 0.3333, 0.1627], ["Ga", 0.6667, 0.6667, 0.1627], ["Ga", 0.8333, 1.0, 0.1627], ["Ga", 0.6667, 0.1667, 0.1627], ["Ga", 0.8333, 0.5, 0.1627], ["Ga", 0.0, 0.8333, 0.1627], ["Ga", 1.0, 0.3333, 0.1627], ["N", 0.0, 0.5, 0.1761], ["N", 0.1667, 0.8333, 0.1761], ["N", 0.0, 0.0, 0.1761], ["N", 0.1667, 0.3333, 0.1761], ["N", 0.3333, 0.6667, 0.1761], ["N", 0.3333, 0.1667, 0.1761], ["N", 0.5, 0.5, 0.1761], ["N", 0.6667, 0.8333, 0.1761], ["N", 0.5, 0.0, 0.1761], ["N", 0.6667, 0.3333, 0.1761], ["N", 0.8333, 0.6667, 0.1761], ["N", 0.8333, 0.1667, 0.1761], ["Ga", 0.0, 0.5, 0.2169], ["Ga", 0.1667, 0.8333, 0.2169], ["Ga", 0.0, 0.0, 0.2169], ["Ga", 0.1667, 0.3333, 0.2169], ["Ga", 0.3333, 0.6667, 0.2169], ["Ga", 0.3333, 0.1667, 0.2169], ["Ga", 0.5, 0.5, 0.2169], ["Ga", 0.6667, 0.8333, 0.2169], ["Ga", 0.5, 0.0, 0.2169], ["Ga", 0.6667, 0.3333, 0.2169], ["Ga", 0.8333, 0.6667, 0.2169], ["Ga", 0.8333, 0.1667, 0.2169], ["N", 0.1667, 0.6667, 0.2303], ["N", 0.3333, 1.0, 0.2303], ["N", 0.1667, 0.1667, 0.2303], ["N", 0.3333, 0.5, 0.2303], ["N", 0.5, 0.8333, 0.2303], ["N", 0.5, 0.3333, 0.2303], ["N", 0.6667, 0.6667, 0.2303], ["N", 0.8333, 1.0, 0.2303], ["N", 0.6667, 0.1667, 0.2303], ["N", 0.8333, 0.5, 0.2303], ["N", 0.0, 0.8333, 0.2303], ["N", 1.0, 0.3333, 0.2303], ["H", 0.3333, 1.0, 0.2516], ["H", 0.1667, 0.1667, 0.2516], ["H", 0.3333, 0.5, 0.2516], ["H", 0.5, 0.8333, 0.2516], ["H", 0.6667, 0.6667, 0.2516], ["H", 0.6667, 0.1667, 0.2516], ["H", 0.8333, 0.5, 0.2516], ["H", 0.0, 0.8333, 0.2516], ["H", 1.0, 0.3333, 0.2516], ["O", 0.5105, 0.3071, 0.9213], ["O", 0.8018, 0.819, 0.7599], ["N", 0.2229, 0.0592, 0.7207], ["O", 0.3508, 0.9381, 0.6809], ["O", 0.2587, 0.2795, 0.7504], ["O", 0.6903, 0.8899, 0.6241], ["Si", 0.3251, 0.7839, 0.6877], ["O", 0.529, 0.8126, 0.7684], ["N", 0.8492, 0.3978, 0.8355], ["O", 0.5669, 0.5339, 0.9538], ["Si", 0.2293, 0.6254, 0.8039], ["N", 0.1994, 0.0198, 0.7797], ["N", 0.2455, 0.4199, 0.6512], ["O", 0.6547, 0.3814, 0.6286], ["O", 0.1953, 0.3152, 0.8949], ["O", 0.2059, 0.5525, 0.8893], ["N", 0.4969, 0.5129, 0.6264], ["Sn", 0.1612, 0.8926, 0.8862], ["O", 0.1611, 0.8279, 0.9588], ["Si", 0.8789, 0.5101, 0.8081], ["N", 0.0134, 0.0963, 0.7669], ["N", 0.8156, 0.7464, 0.8675], ["O", 0.4171, 0.2664, 0.6524], ["O", 0.1896, 0.463, 0.7263], ["Si", 0.637, 0.4421, 0.937], ["O", 0.3179, 0.7829, 0.919], ["N", 0.0251, 0.4922, 0.8364], ["Si", 0.4793, 0.091, 0.7681], ["O", 0.855, 0.6348, 0.8182], ["Si", 0.7029, 0.6683, 0.7449], ["O", 0.9608, 0.9704, 0.6227], ["Si", 0.6021, 0.4093, 0.7798], ["O", 0.2519, 0.6377, 0.7709], ["N", 0.318, 0.7865, 0.8208], ["Si", 0.9306, 0.7561, 0.8422], ["Sn", 0.0597, 0.8945, 0.6473], ["O", 0.7795, 0.3487, 0.7259], ["N", 0.9906, 0.9177, 0.8266], ["O", 0.98, 0.2948, 0.8706], ["O", 0.0726, 0.0414, 0.8786], ["Si", 0.6594, 0.5343, 0.6372], ["O", 0.2408, 0.1276, 0.9187], ["O", 0.8531, 0.0048, 0.6701], ["N", 0.0318, 0.5071, 0.627], ["O", 0.1336, 0.3164, 0.9626], ["O", 0.7626, 0.0155, 0.7836], ["Si", 0.3439, 0.35, 0.6391], ["N", 0.7802, 0.4507, 0.7781], ["Si", 0.8165, 0.7082, 0.9019], ["Si", 0.7738, 0.3182, 0.6924], ["Si", 0.1813, 0.1421, 0.6948], ["N", 0.3049, 0.9822, 0.7775], ["O", 0.592, 0.7756, 0.9653], ["Si", 0.1231, 0.1508, 0.9041], ["O", 0.7366, 0.5412, 0.9123], ["N", 0.8085, 0.6079, 0.7313], ["Si", 0.8411, 0.9835, 0.7582], ["N", 0.8774, 0.2479, 0.684], ["Si", 0.5831, 0.6826, 0.939], ["O", 0.0233, 0.9621, 0.9634], ["Si", 0.0989, 0.3882, 0.8942], ["Si", 0.0609, 0.2142, 0.7955], ["Si", 0.1668, 0.6721, 0.6356], ["Si", 0.8816, 0.104, 0.6987], ["Sn", 0.4244, 0.0989, 0.7069], ["O", 0.4668, 0.7725, 0.6782], ["N", 0.7738, 0.0042, 0.7257], ["Si", 0.1706, 0.105, 0.7534], ["O", 0.0579, 0.7469, 0.8562], ["Si", 0.3193, 0.8746, 0.9452], ["O", 0.9684, 0.8127, 0.6822], ["Si", 0.8558, 0.4924, 0.745], ["Si", 0.9926, 0.2448, 0.9441], ["Si", 0.9404, 0.313, 0.8394], ["Sn", 0.8692, 0.9612, 0.8583], ["Si", 0.4302, 0.742, 0.8374], ["O", 0.6094, 0.69, 0.7213], ["N", 0.0517, 0.5492, 0.8087], ["O", 0.6935, 0.3851, 0.9616], ["N", 0.0556, 0.1748, 0.7083], ["Sn", 0.025, 0.354, 0.6516], ["O", 0.3026, 0.3126, 0.6985], ["O", 0.0272, 0.5632, 0.7413], ["O", 0.992, 0.1253, 0.9236], ["N", 0.5299, 0.0335, 0.7971], ["Sn", 0.412, 0.6288, 0.6473], ["O", 0.5948, 0.5375, 0.7645], ["Si", 0.3544, 0.9462, 0.8097], ["O", 0.9367, 0.2102, 0.8155], ["O", 0.5113, 0.3915, 0.8079], ["Sn", 0.5486, 0.8325, 0.7274], ["O", 0.1625, 0.3784, 0.7874], ["O", 0.3604, 0.2243, 0.9665], ["O", 0.7171, 0.7582, 0.919], ["O", 0.4019, 0.0396, 0.9386], ["O", 0.5201, 0.2546, 0.7642], ["O", 0.2839, 0.0152, 0.8297], ["O", 0.5842, 0.8448, 0.8234], ["O", 0.4399, 0.7555, 0.8713], ["Sn", 0.8285, 0.6238, 0.6904], ["O", 0.8541, 0.4701, 0.6767], ["Si", 0.8398, 0.0048, 0.6366], ["O", 0.4431, 0.6375, 0.9203], ["Si", 0.5429, 0.2313, 0.6468], ["N", 0.5988, 0.2242, 0.6805], ["O", 0.6533, 0.5612, 0.67], ["O", 0.1644, 0.083, 0.6638], ["O", 0.8841, 0.6825, 0.9647], ["N", 0.1372, 0.8028, 0.6243], ["Si", 0.3535, 0.681, 0.9], ["Si", 0.6016, 0.9257, 0.7934], ["Si", 0.2031, 0.3275, 0.7229], ["O", 0.7991, 0.6566, 0.6234], ["O", 0.1865, 0.6707, 0.6701], ["O", 0.2628, 0.2601, 0.6117], ["N", 0.1785, 0.1978, 0.8172], ["O", 0.3916, 0.8469, 0.9723], ["N", 0.3356, 0.575, 0.823], ["N", 0.3278, 0.7105, 0.6224], ["Si", 0.0029, 0.8208, 0.949], ["O", 0.8505, 0.1825, 0.9617], ["N", 0.9839, 0.7976, 0.9146], ["Sn", 0.3329, 0.3994, 0.8095], ["O", 0.5166, 0.0497, 0.7374], ["Si", 0.1538, 0.0313, 0.8157], ["N", 0.3194, 0.7442, 0.7216], ["Si", 0.1936, 0.603, 0.7398], ["Si", 0.38, 0.1765, 0.9365], ["O", 0.5088, 0.1109, 0.6243], ["O", 0.0106, 0.3685, 0.9224], ["O", 0.8938, 0.168, 0.625]]}, "structure_after_r2scan": {"lattice_angstrom": [[9.567, 5.524, 0.0], [-9.567, 5.524, 0.0], [0.0, 0.0, 47.887]], "sites_fractional": [["Ga", 0.0036, 0.4966, 0.5883], ["Ga", 0.1613, 0.8276, 0.5861], ["Ga", 0.9944, 0.9916, 0.5842], ["Ga", 0.1727, 0.3211, 0.5844], ["Ga", 0.3322, 0.6685, 0.5868], ["Ga", 0.3236, 0.1669, 0.5821], ["Ga", 0.4959, 0.4998, 0.5852], ["Ga", 0.6652, 0.8366, 0.5866], ["Ga", 0.4961, 0.0077, 0.5901], ["Ga", 0.6649, 0.3336, 0.5863], ["Ga", 0.8284, 0.6625, 0.5856], ["Ga", 0.8394, 0.1645, 0.586], ["N", 0.1636, 0.6639, 0.5719], ["N", 0.3294, 0.9995, 0.5736], ["N", 0.1516, 0.152, 0.5678], ["N", 0.3297, 0.4974, 0.5724], ["N", 0.5005, 0.8418, 0.5741], ["N", 0.4998, 0.3317, 0.572], ["N", 0.6625, 0.6683, 0.5725], ["N", 0.8318, 0.9981, 0.5717], ["N", 0.6703, 0.1679, 0.5751], ["N", 0.8339, 0.4959, 0.5736], ["N", 0.9946, 0.8266, 0.5723], ["N", 0.005, 0.3304, 0.5737], ["Ga", 0.1661, 0.6659, 0.5319], ["Ga", 0.333, 0.9989, 0.5322], ["Ga", 0.1643, 0.1651, 0.5291], ["Ga", 0.3328, 0.5003, 0.5317], ["Ga", 0.5004, 0.8351, 0.5328], ["Ga", 0.5009, 0.3339, 0.5313], ["Ga", 0.6662, 0.6676, 0.5319], ["Ga", 0.8334, 0.9997, 0.5314], ["Ga", 0.6668, 0.1663, 0.5327], ["Ga", 0.8342, 0.4996, 0.5324], ["Ga", 0.9997, 0.8326, 0.5316], ["Ga", 0.0011, 0.3336, 0.5323], ["N", 0.0, 0.5, 0.5183], ["N", 0.1667, 0.8333, 0.5183], ["N", 0.0, 0.0, 0.5183], ["N", 0.1667, 0.3333, 0.5183], ["N", 0.3333, 0.6667, 0.5183], ["N", 0.3333, 0.1667, 0.5183], ["N", 0.5, 0.5, 0.5183], ["N", 0.6667, 0.8333, 0.5183], ["N", 0.5, 0.0, 0.5183], ["N", 0.6667, 0.3333, 0.5183], ["N", 0.8333, 0.6667, 0.5183], ["N", 0.8333, 0.1667, 0.5183], ["Ga", 0.0, 0.5, 0.4774], ["Ga", 0.1667, 0.8333, 0.4774], ["Ga", 0.0, 0.0, 0.4774], ["Ga", 0.1667, 0.3333, 0.4774], ["Ga", 0.3333, 0.6667, 0.4774], ["Ga", 0.3333, 0.1667, 0.4774], ["Ga", 0.5, 0.5, 0.4774], ["Ga", 0.6667, 0.8333, 0.4774], ["Ga", 0.5, 0.0, 0.4774], ["Ga", 0.6667, 0.3333, 0.4774], ["Ga", 0.8333, 0.6667, 0.4774], ["Ga", 0.8333, 0.1667, 0.4774], ["N", 0.1667, 0.6667, 0.4641], ["N", 0.3333, 1.0, 0.4641], ["N", 0.1667, 0.1667, 0.4641], ["N", 0.3333, 0.5, 0.4641], ["N", 0.5, 0.8333, 0.4641], ["N", 0.5, 0.3333, 0.4641], ["N", 0.6667, 0.6667, 0.4641], ["N", 0.8333, 1.0, 0.4641], ["N", 0.6667, 0.1667, 0.4641], ["N", 0.8333, 0.5, 0.4641], ["N", 0.0, 0.8333, 0.4641], ["N", 1.0, 0.3333, 0.4641], ["Ga", 0.1667, 0.6667, 0.4232], ["Ga", 0.3333, 1.0, 0.4232], ["Ga", 0.1667, 0.1667, 0.4232], ["Ga", 0.3333, 0.5, 0.4232], ["Ga", 0.5, 0.8333, 0.4232], ["Ga", 0.5, 0.3333, 0.4232], ["Ga", 0.6667, 0.6667, 0.4232], ["Ga", 0.8333, 1.0, 0.4232], ["Ga", 0.6667, 0.1667, 0.4232], ["Ga", 0.8333, 0.5, 0.4232], ["Ga", 0.0, 0.8333, 0.4232], ["Ga", 1.0, 0.3333, 0.4232], ["N", 0.0, 0.5, 0.4098], ["N", 0.1667, 0.8333, 0.4098], ["N", 0.0, 0.0, 0.4098], ["N", 0.1667, 0.3333, 0.4098], ["N", 0.3333, 0.6667, 0.4098], ["N", 0.3333, 0.1667, 0.4098], ["N", 0.5, 0.5, 0.4098], ["N", 0.6667, 0.8333, 0.4098], ["N", 0.5, 0.0, 0.4098], ["N", 0.6667, 0.3333, 0.4098], ["N", 0.8333, 0.6667, 0.4098], ["N", 0.8333, 0.1667, 0.4098], ["Ga", 0.0, 0.5, 0.369], ["Ga", 0.1667, 0.8333, 0.369], ["Ga", 0.0, 0.0, 0.369], ["Ga", 0.1667, 0.3333, 0.369], ["Ga", 0.3333, 0.6667, 0.369], ["Ga", 0.3333, 0.1667, 0.369], ["Ga", 0.5, 0.5, 0.369], ["Ga", 0.6667, 0.8333, 0.369], ["Ga", 0.5, 0.0, 0.369], ["Ga", 0.6667, 0.3333, 0.369], ["Ga", 0.8333, 0.6667, 0.369], ["Ga", 0.8333, 0.1667, 0.369], ["N", 0.1667, 0.6667, 0.3556], ["N", 0.3333, 1.0, 0.3556], ["N", 0.1667, 0.1667, 0.3556], ["N", 0.3333, 0.5, 0.3556], ["N", 0.5, 0.8333, 0.3556], ["N", 0.5, 0.3333, 0.3556], ["N", 0.6667, 0.6667, 0.3556], ["N", 0.8333, 1.0, 0.3556], ["N", 0.6667, 0.1667, 0.3556], ["N", 0.8333, 0.5, 0.3556], ["N", 0.0, 0.8333, 0.3556], ["N", 1.0, 0.3333, 0.3556], ["H", 0.3333, 1.0, 0.3343], ["H", 0.1667, 0.1667, 0.3343], ["H", 0.3333, 0.5, 0.3343], ["H", 0.5, 0.8333, 0.3343], ["H", 0.6667, 0.6667, 0.3343], ["H", 0.6667, 0.1667, 0.3343], ["H", 0.8333, 0.5, 0.3343], ["H", 0.0, 0.8333, 0.3343], ["H", 1.0, 0.3333, 0.3343], ["Ga", 0.0015, 0.4986, 0.0062], ["Ga", 0.1678, 0.8346, 0.0004], ["Ga", 0.0043, 0.9965, 0.9997], ["Ga", 0.1667, 0.3317, 0.999], ["Ga", 0.3516, 0.6859, 0.9988], ["Ga", 0.3353, 0.1716, 0.0021], ["Ga", 0.5089, 0.5021, 0.9971], ["Ga", 0.6652, 0.8272, 0.0001], ["Ga", 0.4935, 0.9892, 0.0015], ["Ga", 0.6676, 0.3355, 0.9982], ["Ga", 0.8415, 0.6673, 0.0015], ["Ga", 0.8334, 0.1646, 0.9991], ["N", 0.1725, 0.6675, 0.012], ["N", 0.333, 0.0012, 0.0135], ["N", 0.1659, 0.1673, 0.014], ["N", 0.3397, 0.5063, 0.0092], ["N", 0.5098, 0.8369, 0.0165], ["N", 0.5058, 0.3398, 0.0137], ["N", 0.6718, 0.664, 0.013], ["N", 0.8341, 0.9963, 0.0119], ["N", 0.6628, 0.1637, 0.011], ["N", 0.8346, 0.4966, 0.0144], ["N", 0.0061, 0.833, 0.0155], ["N", 0.0002, 0.3317, 0.0142], ["Ga", 0.1688, 0.6683, 0.0545], ["Ga", 0.3331, 0.0005, 0.0545], ["Ga", 0.1658, 0.1662, 0.0542], ["Ga", 0.3349, 0.5009, 0.0527], ["Ga", 0.5016, 0.8339, 0.0557], ["Ga", 0.5015, 0.3354, 0.0541], ["Ga", 0.6667, 0.666, 0.0539], ["Ga", 0.8332, 0.9988, 0.0534], ["Ga", 0.6661, 0.1666, 0.0532], ["Ga", 0.8319, 0.4994, 0.055], ["Ga", 0.0008, 0.8338, 0.055], ["Ga", 1.0, 0.3316, 0.0549], ["N", 0.0, 0.5, 0.0676], ["N", 0.1667, 0.8333, 0.0676], ["N", 0.0, 0.0, 0.0676], ["N", 0.1667, 0.3333, 0.0676], ["N", 0.3333, 0.6667, 0.0676], ["N", 0.3333, 0.1667, 0.0676], ["N", 0.5, 0.5, 0.0676], ["N", 0.6667, 0.8333, 0.0676], ["N", 0.5, 0.0, 0.0676], ["N", 0.6667, 0.3333, 0.0676], ["N", 0.8333, 0.6667, 0.0676], ["N", 0.8333, 0.1667, 0.0676], ["Ga", 0.0, 0.5, 0.1085], ["Ga", 0.1667, 0.8333, 0.1085], ["Ga", 0.0, 0.0, 0.1085], ["Ga", 0.1667, 0.3333, 0.1085], ["Ga", 0.3333, 0.6667, 0.1085], ["Ga", 0.3333, 0.1667, 0.1085], ["Ga", 0.5, 0.5, 0.1085], ["Ga", 0.6667, 0.8333, 0.1085], ["Ga", 0.5, 0.0, 0.1085], ["Ga", 0.6667, 0.3333, 0.1085], ["Ga", 0.8333, 0.6667, 0.1085], ["Ga", 0.8333, 0.1667, 0.1085], ["N", 0.1667, 0.6667, 0.1218], ["N", 0.3333, 1.0, 0.1218], ["N", 0.1667, 0.1667, 0.1218], ["N", 0.3333, 0.5, 0.1218], ["N", 0.5, 0.8333, 0.1218], ["N", 0.5, 0.3333, 0.1218], ["N", 0.6667, 0.6667, 0.1218], ["N", 0.8333, 1.0, 0.1218], ["N", 0.6667, 0.1667, 0.1218], ["N", 0.8333, 0.5, 0.1218], ["N", 0.0, 0.8333, 0.1218], ["N", 1.0, 0.3333, 0.1218], ["Ga", 0.1667, 0.6667, 0.1627], ["Ga", 0.3333, 1.0, 0.1627], ["Ga", 0.1667, 0.1667, 0.1627], ["Ga", 0.3333, 0.5, 0.1627], ["Ga", 0.5, 0.8333, 0.1627], ["Ga", 0.5, 0.3333, 0.1627], ["Ga", 0.6667, 0.6667, 0.1627], ["Ga", 0.8333, 1.0, 0.1627], ["Ga", 0.6667, 0.1667, 0.1627], ["Ga", 0.8333, 0.5, 0.1627], ["Ga", 0.0, 0.8333, 0.1627], ["Ga", 1.0, 0.3333, 0.1627], ["N", 0.0, 0.5, 0.1761], ["N", 0.1667, 0.8333, 0.1761], ["N", 0.0, 0.0, 0.1761], ["N", 0.1667, 0.3333, 0.1761], ["N", 0.3333, 0.6667, 0.1761], ["N", 0.3333, 0.1667, 0.1761], ["N", 0.5, 0.5, 0.1761], ["N", 0.6667, 0.8333, 0.1761], ["N", 0.5, 0.0, 0.1761], ["N", 0.6667, 0.3333, 0.1761], ["N", 0.8333, 0.6667, 0.1761], ["N", 0.8333, 0.1667, 0.1761], ["Ga", 0.0, 0.5, 0.2169], ["Ga", 0.1667, 0.8333, 0.2169], ["Ga", 0.0, 0.0, 0.2169], ["Ga", 0.1667, 0.3333, 0.2169], ["Ga", 0.3333, 0.6667, 0.2169], ["Ga", 0.3333, 0.1667, 0.2169], ["Ga", 0.5, 0.5, 0.2169], ["Ga", 0.6667, 0.8333, 0.2169], ["Ga", 0.5, 0.0, 0.2169], ["Ga", 0.6667, 0.3333, 0.2169], ["Ga", 0.8333, 0.6667, 0.2169], ["Ga", 0.8333, 0.1667, 0.2169], ["N", 0.1667, 0.6667, 0.2303], ["N", 0.3333, 1.0, 0.2303], ["N", 0.1667, 0.1667, 0.2303], ["N", 0.3333, 0.5, 0.2303], ["N", 0.5, 0.8333, 0.2303], ["N", 0.5, 0.3333, 0.2303], ["N", 0.6667, 0.6667, 0.2303], ["N", 0.8333, 1.0, 0.2303], ["N", 0.6667, 0.1667, 0.2303], ["N", 0.8333, 0.5, 0.2303], ["N", 0.0, 0.8333, 0.2303], ["N", 1.0, 0.3333, 0.2303], ["H", 0.3333, 1.0, 0.2516], ["H", 0.1667, 0.1667, 0.2516], ["H", 0.3333, 0.5, 0.2516], ["H", 0.5, 0.8333, 0.2516], ["H", 0.6667, 0.6667, 0.2516], ["H", 0.6667, 0.1667, 0.2516], ["H", 0.8333, 0.5, 0.2516], ["H", 0.0, 0.8333, 0.2516], ["H", 1.0, 0.3333, 0.2516], ["O", 0.5053, 0.3016, 0.9208], ["O", 0.7789, 0.8115, 0.7589], ["N", 0.2157, 0.0734, 0.7217], ["O", 0.2904, 0.9351, 0.6812], ["O", 0.2389, 0.2836, 0.753], ["O", 0.699, 0.8812, 0.6243], ["Si", 0.3036, 0.7961, 0.6905], ["O", 0.5062, 0.8099, 0.7668], ["N", 0.8218, 0.3877, 0.8365], ["O", 0.5568, 0.5235, 0.9542], ["Si", 0.2012, 0.6199, 0.8054], ["N", 0.1755, 0.0142, 0.7796], ["N", 0.2227, 0.3898, 0.6475], ["O", 0.6476, 0.3601, 0.6286], ["O", 0.1825, 0.3072, 0.8937], ["O", 0.195, 0.5449, 0.8893], ["N", 0.4857, 0.4832, 0.625], ["Sn", 0.1487, 0.8839, 0.8841], ["O", 0.1581, 0.8281, 0.9586], ["Si", 0.8487, 0.5008, 0.8088], ["N", 0.9912, 0.0905, 0.7674], ["N", 0.7973, 0.7439, 0.8687], ["O", 0.4074, 0.2495, 0.6539], ["O", 0.1652, 0.4657, 0.7287], ["Si", 0.6302, 0.4354, 0.9368], ["O", 0.3113, 0.7709, 0.9198], ["N", 0.9971, 0.487, 0.8381], ["Si", 0.4551, 0.0844, 0.7683], ["O", 0.822, 0.6228, 0.8197], ["Si", 0.6767, 0.6624, 0.7433], ["O", 0.971, 0.9655, 0.6244], ["Si", 0.5747, 0.4045, 0.7793], ["O", 0.2245, 0.6365, 0.7726], ["N", 0.2961, 0.7823, 0.8221], ["Si", 0.906, 0.7484, 0.8424], ["Sn", 0.0996, 0.9076, 0.6525], ["O", 0.7609, 0.341, 0.7264], ["N", 0.9659, 0.9088, 0.8266], ["O", 0.9647, 0.289, 0.8703], ["O", 0.0621, 0.0328, 0.8782], ["Si", 0.645, 0.5129, 0.6368], ["O", 0.2339, 0.1249, 0.9184], ["O", 0.8527, 0.0024, 0.6711], ["N", 0.0317, 0.503, 0.6275], ["O", 0.1288, 0.3123, 0.9625], ["O", 0.7403, 0.0067, 0.7833], ["Si", 0.3334, 0.3319, 0.6384], ["N", 0.7526, 0.4451, 0.7785], ["Si", 0.8065, 0.7067, 0.9024], ["Si", 0.7634, 0.3114, 0.6929], ["Si", 0.1714, 0.1567, 0.6966], ["N", 0.2825, 0.9778, 0.7778], ["O", 0.565, 0.7516, 0.9671], ["Si", 0.1145, 0.1437, 0.903], ["O", 0.7292, 0.5391, 0.9129], ["N", 0.7796, 0.5975, 0.7302], ["Si", 0.82, 0.9767, 0.7578], ["N", 0.8646, 0.2406, 0.6835], ["Si", 0.5689, 0.6708, 0.9393], ["O", 0.0143, 0.9554, 0.9636], ["Si", 0.0859, 0.3803, 0.8932], ["Si", 0.0324, 0.2057, 0.796], ["Si", 0.1724, 0.6661, 0.6362], ["Si", 0.8688, 0.0998, 0.6993], ["Sn", 0.4082, 0.1031, 0.7069], ["O", 0.4699, 0.8425, 0.6857], ["N", 0.7572, 0.002, 0.7257], ["Si", 0.1524, 0.1069, 0.7544], ["O", 0.0339, 0.7381, 0.8558], ["Si", 0.3145, 0.8712, 0.9441], ["O", 0.9602, 0.8063, 0.6806], ["Si", 0.8283, 0.4858, 0.7453], ["Si", 0.9882, 0.239, 0.9436], ["Si", 0.9174, 0.3073, 0.8396], ["Sn", 0.8531, 0.9585, 0.8584], ["Si", 0.4093, 0.735, 0.8369], ["O", 0.5846, 0.6896, 0.7205], ["N", 0.0239, 0.5455, 0.8103], ["O", 0.688, 0.3799, 0.9615], ["N", 0.0411, 0.1785, 0.7106], ["Sn", 0.018, 0.3423, 0.6516], ["O", 0.2865, 0.3281, 0.7008], ["O", 0.9987, 0.5606, 0.743], ["O", 0.9872, 0.1184, 0.9238], ["N", 0.5069, 0.025, 0.7969], ["Sn", 0.4151, 0.6183, 0.6554], ["O", 0.5687, 0.531, 0.7631], ["Si", 0.3319, 0.9409, 0.8097], ["O", 0.9078, 0.1988, 0.8163], ["O", 0.4841, 0.3887, 0.8073], ["Sn", 0.5311, 0.8387, 0.7258], ["O", 0.1288, 0.3715, 0.7888], ["O", 0.3582, 0.2136, 0.9661], ["O", 0.71, 0.7546, 0.9219], ["O", 0.3981, 0.0346, 0.9367], ["O", 0.4948, 0.2481, 0.7643], ["O", 0.2589, 0.0082, 0.8298], ["O", 0.5611, 0.8337, 0.8221], ["O", 0.4284, 0.7478, 0.871], ["Sn", 0.8212, 0.619, 0.6897], ["O", 0.8479, 0.4641, 0.6777], ["Si", 0.8467, 0.9952, 0.6375], ["O", 0.4331, 0.625, 0.9195], ["Si", 0.533, 0.2146, 0.6473], ["N", 0.5876, 0.2101, 0.6811], ["O", 0.6442, 0.5392, 0.6696], ["O", 0.1525, 0.0955, 0.6657], ["O", 0.8842, 0.677, 0.9652], ["N", 0.1406, 0.7987, 0.6251], ["Si", 0.3439, 0.6714, 0.8993], ["Si", 0.5786, 0.9178, 0.7924], ["Si", 0.1834, 0.3336, 0.7255], ["O", 0.7838, 0.6345, 0.6228], ["O", 0.1871, 0.6717, 0.6706], ["O", 0.2591, 0.2319, 0.6117], ["N", 0.152, 0.1905, 0.8175], ["O", 0.3874, 0.8495, 0.9721], ["N", 0.3083, 0.5672, 0.8237], ["N", 0.3305, 0.6943, 0.6247], ["Si", 0.9967, 0.816, 0.9485], ["O", 0.847, 0.1765, 0.9617], ["N", 0.9747, 0.7935, 0.9146], ["Sn", 0.3042, 0.3924, 0.8092], ["O", 0.4937, 0.0455, 0.7373], ["Si", 0.1288, 0.0243, 0.8155], ["N", 0.2858, 0.7453, 0.7235], ["Si", 0.166, 0.606, 0.7414], ["Si", 0.3738, 0.1698, 0.9353], ["O", 0.4966, 0.091, 0.6253], ["O", 0.0034, 0.3616, 0.9224], ["O", 0.8889, 0.1558, 0.625]]}, "definitions": "The barrier for holes is the channel's valence edge less the insulator's, and that for electrons is the insulator's conduction edge less the channel's. By our own rule, the glass's valence edge passes over one filled level for every 20 anions, which in oxides usually puts it 0.2 to 0.7 eV under the highest, and with nitrogen can put it further. Its conduction edge passes over up to as many empty levels that are spread over fewer than ten atoms.", "notes_on_the_results": {"why_null": "Most of this design's stacks have no gap, so charge can cross their interfaces and pin the line-up. The mean barriers are left null, as are those of each stack with no gap."}, "run_times": ["r²SCAN and HSE06 on the channel's crystal (4 atoms): 11 s on 16 vCPUs (Intel Xeon).", "melt, quench and vibrations of the glass with PET-MAD, 6 runs (123 atoms): 2,297 to 3,417 s each on 4 vCPUs (AMD EPYC).", "r²SCAN relaxation of the glass in the DFT code, 4 runs (123 atoms): 362 to 623 s each on 16 vCPUs (Intel Xeon).", "levels of the glass in the DFT code, once with HSE06 and twice with dielectric-dependent PBE0, 4 runs (123 atoms): 435 to 542 s each on 16 vCPUs (Intel Xeon).", "r²SCAN relaxation of the glass in the DFT code, with no result, 2 runs: 536 to 1,487 s each on 16 vCPUs (Intel Xeon).", "melt and quench of the insulator on the channel with PET-MAD, 10 runs (299 atoms): 1,091 to 2,646 s each on 16 vCPUs (AMD EPYC, Intel Xeon).", "r²SCAN relaxation of the stack in the DFT code, 10 runs (389 atoms): 500 to 1,036 s each on 16 vCPUs (Intel Xeon)."]}